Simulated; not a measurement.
{"formula": "K2EuTa5O15", "space_group": "Pbam", "property": "band gap", "method": {"name": "HSE06, without phonons or spin–orbit coupling", "program": "dft", "known_error": "We have no test on trivalent europium, whose empty 4f level may set the gap, and in our tests on three chalcogenides of divalent europium, whose gaps start from 4f levels, HSE06 was 1 to 1.5 eV narrower than the measured gap."}, "notes": ["The least direct gap is taken within one spin.", "Spin–orbit coupling, which is left out, splits a partly filled f shell, and may change this gap markedly.", "Coordinates of k are in the reciprocal axes of the conventional cell.", "The remaining notes are on the crystal's structure and ground state.", "r²SCAN puts Eu's filled 4f levels too high, which narrows the gap of a compound of divalent Eu or closes it, and its volume can be 5% too small. It also binds trivalent Eu too weakly, by about 0.6 eV for each Eu atom beyond its usual error, in our test against measurement.", "r²SCAN can choose the wrong magnetic order, or give one to a crystal that really has none."], "caution": "The crystal's structure or ground state is in some doubt; see the notes after the results.", "structure": {"cell": {"a": 12.507, "b": 12.631, "c": 3.907}, "sites": [["K", "4g", 0.1651, 0.3258, 0], ["Eu", "2a", 0, 0, 0], ["Ta", "2d", 0, 0.5, 0.5], ["Ta", "4h", 0.074, 0.788, 0.5], ["Ta", "4h", 0.2139, 0.0785, 0.5], ["O", "2c", 0, 0.5, 0], ["O", "4g", 0.0809, 0.8112, 0], ["O", "4g", 0.1921, 0.0729, 0], ["O", "4h", 0.0021, 0.6557, 0.5], ["O", "4h", 0.0686, 0.1479, 0.5], ["O", "4h", 0.1168, 0.947, 0.5], ["O", "4h", 0.1594, 0.4948, 0.5], ["O", "4h", 0.2153, 0.7161, 0.5]], "relaxed_in": "r²SCAN", "starting_structure": "a measured one from the Crystallography Open Database"}, "values": {"band_gap_eV": 2.3, "gap_type": "indirect", "valence_top_at": "zone-boundary point k = (0, 0, 0.5)", "conduction_bottom_at": "zone-boundary point k = (0.5, 0.5, 0)", "least_direct_gap_eV": 2.37, "least_direct_gap_at": "zone-boundary point k = (0, 0, 0.5)", "band_gap_with_spin_orbit_eV": null}, "ground_state": {"method": "r²SCAN", "program": "dft", "energy_above_hull_meV_per_atom": 0, "band_gap_eV": 0.31, "band_gap_with_spin_orbit_eV": 0.33, "magnetic_order": "ferromagnetic", "kind_of_order_is_decided_in_this_method": false}, "notes_on_the_results": {"notes": ["Both edges belong to the majority spin.", "HSE06 with spin–orbit coupling isn't set up here for magnets. The change that the coupling makes in r²SCAN would leave a gap of 2.31 eV, but what it does to this partly filled shell there needn't hold in HSE06.", "The remaining notes are on the crystal's structure and ground state.", "The crystal's relaxation began in space group P4/mbm with 46 atoms in the primitive cell, and didn't keep that symmetry.", "Its Eu has a moment of about 6 μB, which marks it as trivalent, or nearly so. The real trivalent ion has no moment in its ground state, since its orbital moment, which is left out here, cancels its spin. r²SCAN also puts its one empty majority-spin 4f level at or just above the Fermi level, which closes any real gap or makes it far too narrow.", "The magnetic order is undecided, since no other order was obtained on this structure."]}, "run_times": {"this_property": ["HSE06 single point with band energies (46 atoms, 12 k-points, bands at 6 k-points, spin-polarised): 71 s on 32 vCPUs (AMD EPYC)."]}}